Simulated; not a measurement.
{"formula": "Li2Pb3Br8", "space_group": "C2/m", "property": "electric field gradients and quadrupole couplings", "method": {"name": "r²SCAN+rVV10", "program": "dft", "known_error": "In our tests on 74 crystals, 83 quadrupole couplings of various elements lay typically 10% from the measured ones, and within 25% four times in five, though small ones can be far off."}, "notes": ["The gradients are for atoms at rest. Vzz is the tensor's principal value of largest size. A coupling is the size of eQVzz/h, for the isotope's tabulated quadrupole moment Q (Stone, IAEA, INDC(NDS)-0833, 2021). A site's number counts its element's sites in the structure's order.", "Spin–orbit coupling is left out, which can move the gradients at and beside Pb. In our tests it moved some heavy elements' by next to nothing, and Bi's in Bi₂Se₃ by over half.", "We haven't compared a gradient at Pb1 and Pb2 with measurement, so the known error doesn't cover it.", "The remaining notes are on the crystal's structure and ground state.", "Without spin–orbit coupling, the gap in r²SCAN+rVV10 of a halide of Tl or Pb is typically about 10% too narrow.", "With spin–orbit coupling a gap in r²SCAN+rVV10 is usually too narrow, so it needn't be nearer the real one than the gap without."], "caution": "Some of these results are doubtful; see the notes after them.", "values": {"sites": {"Li": {"Vzz_1e21_V_per_m2": 0.068, "asymmetry": 0.52, "isotope": "7Li", "quadrupole_coupling_size_MHz": 0.065, "highest_NQR_line_MHz": 0.034}, "Pb1": {"Vzz_1e21_V_per_m2": -7.01, "asymmetry": 0.97}, "Pb2": {"Vzz_1e21_V_per_m2": -5.99, "asymmetry": 0.45}, "Br1": {"Vzz_1e21_V_per_m2": 3.99, "asymmetry": 0.21, "Vzz_axis": "along a", "isotope": "79Br", "quadrupole_coupling_size_MHz": 29.8, "highest_NQR_line_MHz": 15.0}, "Br2": {"Vzz_1e21_V_per_m2": -14.3, "asymmetry": 0.5, "Vzz_axis": "at 55° to its shortest bond (to Li)", "isotope": "79Br", "quadrupole_coupling_size_MHz": 107, "highest_NQR_line_MHz": 55.5}, "Br3": {"Vzz_1e21_V_per_m2": -13.0, "asymmetry": 0.24, "Vzz_axis": "at 61° to its shortest bond (to Li)", "isotope": "79Br", "quadrupole_coupling_size_MHz": 97.3, "highest_NQR_line_MHz": 49.1}}}, "structure": {"cell": {"a": 13.804, "b": 8.755, "c": 7.46, "beta": 111.16}, "sites": [["Li", "4i", 0.336, 0, 0.8851], ["Pb", "2a", 0, 0, 0], ["Pb", "4h", 0, 0.2645, 0.5], ["Br", "4i", 0.1323, 0, 0.7496], ["Br", "4i", 0.3656, 0, 0.2431], ["Br", "8j", 0.1297, 0.2516, 0.2511]], "relaxed_in": "r²SCAN+rVV10", "starting_structure": "a calculated one from the Alexandria database"}, "ground_state": {"method": "r²SCAN+rVV10", "program": "dft", "energy_above_hull_meV_per_atom": 52, "magnetic_order": "none"}, "notes_on_the_results": {"notes": ["By Löwdin's projections, Br1's p orbital along the axis of Vzz holds 1.81 electrons, and the two across it 1.82 each on average; Br2's p orbital along the axis of Vzz holds 1.93 electrons, and the two across it 1.77 each on average; Br3's p orbital along the axis of Vzz holds 1.93 electrons, and the two across it 1.79 each on average. These counts move charge from anions to cations, so they compare only between sites with like neighbours, and to about 0.03 electron. In our tests an imbalance of under 0.2 electron followed the gradient poorly.", "Where the asymmetry is near 1, Vzz's sign and axis say little."]}, "run_times": {"this_property": ["r²SCAN+rVV10 single point with electric field gradients (13 atoms, 105 k-points): 17 s on 16 vCPUs (Intel Xeon).", "r²SCAN+rVV10 single point (13 atoms, 105 k-points): 13 s on 16 vCPUs (Intel Xeon).", "Together these used 8.0 vCPU-minutes."]}}